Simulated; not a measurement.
{"layers_of": "SiF", "formula": "SiF", "series": "Only the coverage changes.", "face": "W(110)", "about": "Part of a network of reactions for the thermal atomic layer deposition of W on itself. The slab was cut from the crystal at rev-vdW-DF2's lattice (a = 3.172 Å), and is 6.7 Å thick, with its lowest 50% of atoms held. In rev-vdW-DF2's tests of this slab with Cl, CO and an adatom, a finer k-mesh than the energies' moved an energy of adsorption by up to 0.04 eV (2.1%), a wider cell (where the site was the same) by 0.010 eV (0.5%), and more held layers by 0.02 eV (0.8%), where the percentages are of those energies' mean size.", "method": "Plane-wave PAW DFT in our DFT code. rev-vdW-DF2 made the structures and vibrations, from starts that learned potentials proposed, and r²SCAN+rVV10, optB88-vdW and RPBE are single points on those structures. optB88-vdW is close kin to rev-vdW-DF2, so their agreement shows little. RPBE has no dispersion, so it binds large fragments too weakly, to the slab and to each other. A star marks what is adsorbed. Energies are electronic, with no zero-point energy unless they say so. PET-MAD ran with D3 dispersion. The slab is W64, with its lowest 32 atoms held, in a cell of 1.14 nm² by 22.5 Å, with a dipole correction. Its k-mesh is 3×3 for structures and 3×3 for energies, which are extrapolated from a Gaussian smearing of 0.2 eV. Each energy had a search for lower electronic states. rev-vdW-DF2's also tested for a magnet, and the other methods have spin only where it found one. Each layer is the lowest that was found with every copy whole and touching the slab, and with no atom of the slab over about 1.8 Å from its site. It has to repeat with the cell, so an order that doesn't fit is missed. Copies may not come within bonding distance, of about 1.25 single bonds, except by metal, Si or B atoms, or as bare P. Nothing here tests a layer against breaking up, or against a compound of the film.", "known_errors": ["Against 9 binding energies of H, O and small molecules on Ru, Rh and Ir, derived from measurements, the mean absolute error was 0.33 eV (29% of the mean size) in rev-vdW-DF2, 0.49 (43%) in r²SCAN+rVV10, 0.33 (29%) in optB88-vdW and 0.29 (25%) in RPBE. In rev-vdW-DF2, all of them were too strong. RPBE's error is mostly that of NH₃ and two alkanes, which it binds too weakly or not at all. In rev-vdW-DF2, 7 differences between them of over 0.2 eV (0.61 on average) were 25% off, and 100% had the right sign. So rev-vdW-DF2 missed our pass mark (0.2 eV and 25%, with differences under 50% off and 85% right in sign). Trends between faces are barely tested. No measured case had a halogen, a precursor or a large ligand, or was on Mo or a compound.", "Against the 7 densest layers seen in vacuum on Ru and Rh, the mean absolute error was 0.10 of a layer (17% of the mean size) in rev-vdW-DF2, 0.14 (23%) in r²SCAN+rVV10, 0.10 (17%) in optB88-vdW and 0.08 (14%) in RPBE. Ours end where one more molecule binds by under 30 kT, partly at assumed temperatures, and Cl's and Br's were 56% and 31% too dense in rev-vdW-DF2, though slow sticking may limit the measured ones. Against 2 measured falls of binding with coverage on Ru, the mean absolute error was 0.18 eV (41% of the mean size) in rev-vdW-DF2, 0.15 (34%) in r²SCAN+rVV10, 0.18 (40%) in optB88-vdW and 0.07 (16%) in RPBE. So rev-vdW-DF2 met our pass mark (20% in the layers, and 0.2 eV and 50% in the falls). No measured case was of a large ligand, or on Mo or a compound.", "For 42 random fragments and faces, a search twice as long from another seed differed by 0.010 eV a copy on average over 216 counts (4% of their mean change with coverage), and 0.24 at worst, where no atom of the slab had moved by over 0.8 Å. Where one had, it was 0.037 eV a copy on average over 69 counts (11% of their mean change with coverage), and 0.23 at worst.", "In 54 random cases with no spin in the narrower cells, VASP's r²SCAN+rVV10 gave the changes in a copy's mean energy with coverage within 0.011 eV of this program's on average (2.4% of their mean size), and 0.05 eV at worst."], "search": "At each count the learned potential PET-MAD began 64 to 96 relaxations, of ordered and random arrangements and of changes to the lowest. Another learned potential also ranked the lowest, with short anneals. DFT relaxed up to 4 of each count, and a lower one may exist.", "reaction": "HF(g) + SiH4(g) → SiF* + 2.5 H2(g)", "how_to_read": "A further copy's energy is the mean for those added since the row before. Structures have z from the clean slab's highest atom. Only the last listed copy vibrates, with everything else still, and it needn't be a typical one.", "clean_face_in_rev-vdW-DF2": {"sides_Å": [[10.99, 0.0], [-3.66, 10.36]], "repeats_of_its_smallest_cell": 16, "work_function_eV": 5.02, "highest_atoms_Å": "W 0.00 0.00 -2.17; W -0.92 2.59 -2.17; W -1.83 5.18 -2.17; W -2.75 7.77 -2.17; W 2.75 0.00 -2.17; W 1.83 2.59 -2.17; W 0.92 5.18 -2.17; W 0.00 7.77 -2.17; W 5.49 0.00 -2.17; W 4.58 2.59 -2.17; W 3.66 5.18 -2.17; W 2.75 7.77 -2.17; W 8.24 0.00 -2.17; W 7.32 2.59 -2.17; W 6.41 5.18 -2.17; W 5.49 7.77 -2.17; W 0.92 1.30 0.00; W 0.00 3.88 0.00; W -0.92 6.47 0.00; W -1.83 9.06 0.00; W 3.66 1.30 0.00; W 2.75 3.88 0.00; W 1.83 6.47 0.00; W 0.92 9.06 0.00; W 6.41 1.29 0.00; W 5.49 3.89 0.00; W 4.58 6.47 0.00; W 3.66 9.06 0.00; W 9.16 1.29 0.00; W 8.24 3.88 0.00; W 7.32 6.47 0.00; W 6.41 9.06 0.00"}, "layers": [{"copies": 1, "per_nm²": 0.9, "each_further_copy_eV": {"rev-vdW-DF2": -2.79, "r²SCAN+rVV10": -3.06, "optB88-vdW": -2.72, "RPBE": -2.41, "range": "0.65 eV, 24% of their mean size (0.34 eV without RPBE)", "signs": "agree"}, "in_rev-vdW-DF2": {"copies_by_their_bonds": {"Si to 4 W": 1}, "bonds_to_the_slab_Å": {"Si–W": "2.46 to 2.79"}, "mean_bader_charge_e": -0.32, "work_function_eV": 5.31, "largest_move_of_a_slab_atom_Å": 0.09, "the_last_copy's_wavenumbers_cm-1": "84 110 175 270 273 854", "structure_Å": "F 3.66 5.18 3.41; Si 3.66 5.18 1.79"}}, {"copies": 3, "per_nm²": 2.6, "each_further_copy_eV": {"rev-vdW-DF2": -2.86, "r²SCAN+rVV10": -3.08, "optB88-vdW": -2.79, "RPBE": -2.44, "range": "0.64 eV, 23% of their mean size (0.29 eV without RPBE)", "signs": "agree"}, "mean_of_all_copies_eV": {"rev-vdW-DF2": -2.84, "r²SCAN+rVV10": -3.07, "optB88-vdW": -2.77, "RPBE": -2.43}, "in_rev-vdW-DF2": {"copies_by_their_bonds": {"Si to 4 W": 3}, "bonds_to_the_slab_Å": {"Si–W": "2.47 to 2.87"}, "to_the_nearest_other_copy_Å": "4.39", "mean_bader_charge_e": -0.3, "work_function_eV": 5.83, "largest_move_of_a_slab_atom_Å": 0.19, "the_last_copy's_wavenumbers_cm-1": "88 106 158 263 273 863", "structure_Å": "F 9.16 -2.59 3.41; Si 9.08 -2.53 1.81; F 1.83 10.36 3.44; Si 1.83 10.36 1.83; F 1.83 2.59 3.41; Si 1.91 2.53 1.81"}}, {"copies": 6, "per_nm²": 5.3, "each_further_copy_eV": {"rev-vdW-DF2": -2.76, "r²SCAN+rVV10": -2.99, "optB88-vdW": -2.66, "RPBE": -2.26, "range": "0.73 eV, 27% of their mean size (0.33 eV without RPBE)", "signs": "agree"}, "mean_of_all_copies_eV": {"rev-vdW-DF2": -2.8, "r²SCAN+rVV10": -3.03, "optB88-vdW": -2.71, "RPBE": -2.35}, "in_rev-vdW-DF2": {"copies_by_their_bonds": {"Si to 4 W": 4, "Si to 3 W": 2}, "bonds_to_the_slab_Å": {"Si–W": "2.44 to 2.90"}, "to_the_nearest_other_copy_Å": "3.21", "mean_bader_charge_e": -0.2, "work_function_eV": 6.17, "largest_move_of_a_slab_atom_Å": 0.16, "the_last_copy_is_bonded": "Si to 3 W", "the_last_copy's_wavenumbers_cm-1": "73 133 155 259 284 885", "structure_Å": "F 0.87 5.19 3.46; Si 0.84 5.20 1.86; F 4.55 10.41 3.46; Si 4.53 10.42 1.86; F 4.60 2.55 3.46; Si 4.63 2.53 1.86; F 8.29 7.76 3.46; Si 8.31 7.75 1.86; F 2.96 7.62 3.47; Si 3.04 7.56 1.88; F 6.19 5.33 3.47; Si 6.12 5.39 1.88"}}, {"copies": 9, "per_nm²": 7.9, "each_further_copy_eV": {"rev-vdW-DF2": -2.56, "r²SCAN+rVV10": -2.85, "optB88-vdW": -2.44, "RPBE": -2.03, "range": "0.82 eV, 33% of their mean size (0.41 eV without RPBE)", "signs": "agree"}, "mean_of_all_copies_eV": {"rev-vdW-DF2": -2.72, "r²SCAN+rVV10": -2.97, "optB88-vdW": -2.62, "RPBE": -2.24}, "in_rev-vdW-DF2": {"copies_by_their_bonds": {"Si to 3 W": 6, "Si to 4 W": 3}, "bonds_to_the_slab_Å": {"Si–W": "2.41 to 2.99"}, "to_the_nearest_other_copy_Å": "2.78 to 3.16", "contacts_of_bonding_length_between_copies": {"Si–Si": 2}, "mean_bader_charge_e": -0.14, "work_function_eV": 6.26, "largest_move_of_a_slab_atom_Å": 0.13, "the_last_copy_is_bonded": "Si to 4 W", "the_last_copy's_wavenumbers_cm-1": "82 146 170 269 296 877", "structure_Å": "F 8.55 7.40 3.53; Si 8.59 7.33 1.94; F 3.02 7.56 3.50; Si 3.08 7.52 1.90; F 2.84 0.10 3.52; Si 2.74 0.16 1.92; F 6.13 5.37 3.50; Si 6.07 5.41 1.90; F 4.13 10.52 3.53; Si 4.05 10.54 1.94; F 4.88 2.39 3.49; Si 4.97 2.35 1.89; F -3.79 10.18 3.52; Si -3.69 10.32 1.92; F 0.63 5.40 3.49; Si 0.56 5.47 1.89; F -0.85 2.72 3.52; Si -0.76 2.64 1.92"}}, {"copies": 10, "per_nm²": 8.8, "each_further_copy_eV": {"rev-vdW-DF2": -2.11, "r²SCAN+rVV10": -2.38, "optB88-vdW": -1.95, "RPBE": -1.45, "range": "0.93 eV, 47% of their mean size (0.43 eV without RPBE)", "signs": "agree"}, "mean_of_all_copies_eV": {"rev-vdW-DF2": -2.66, "r²SCAN+rVV10": -2.91, "optB88-vdW": -2.56, "RPBE": -2.16}, "in_rev-vdW-DF2": {"copies_by_their_bonds": {"Si to 4 W": 6, "Si to 3 W": 4}, "bonds_to_the_slab_Å": {"Si–W": "2.41 to 2.98"}, "to_the_nearest_other_copy_Å": "2.81 to 3.25", "contacts_of_bonding_length_between_copies": {"Si–Si": 4}, "mean_bader_charge_e": -0.12, "work_function_eV": 6.23, "largest_move_of_a_slab_atom_Å": 0.12, "the_last_copy_is_bonded": "Si to 4 W", "the_last_copy's_wavenumbers_cm-1": "96 160 162 270 302 871", "structure_Å": "F 4.89 10.14 3.47; Si 4.96 10.09 1.87; F 2.79 0.14 3.52; Si 2.87 0.05 1.92; F 6.28 5.10 3.52; Si 6.40 5.05 1.92; F 4.27 2.81 3.47; Si 4.20 2.86 1.87; F -0.09 7.63 3.53; Si -0.05 7.68 1.93; F 7.69 8.16 3.56; Si 7.62 8.21 1.96; F 2.87 7.85 3.52; Si 2.76 7.89 1.92; F 1.47 4.78 3.56; Si 1.54 4.73 1.96; F 10.03 2.46 3.52; Si 9.95 2.55 1.92; F -1.74 5.32 3.53; Si -1.78 5.27 1.93"}}, {"copies": 12, "per_nm²": 10.5, "each_further_copy_eV": {"rev-vdW-DF2": -2.09, "r²SCAN+rVV10": -2.21, "optB88-vdW": -1.98, "RPBE": -1.39, "range": "0.82 eV, 43% of their mean size (0.23 eV without RPBE)", "signs": "agree"}, "mean_of_all_copies_eV": {"rev-vdW-DF2": -2.56, "r²SCAN+rVV10": -2.8, "optB88-vdW": -2.46, "RPBE": -2.03}, "in_rev-vdW-DF2": {"copies_by_their_bonds": {"Si to 3 W": 8, "Si to 4 W": 4}, "bonds_to_the_slab_Å": {"Si–W": "2.44 to 2.87"}, "to_the_nearest_other_copy_Å": "3.09 to 3.17", "mean_bader_charge_e": -0.08, "work_function_eV": 6.32, "largest_move_of_a_slab_atom_Å": 0.11, "the_last_copy_is_bonded": "Si to 4 W", "the_last_copy's_wavenumbers_cm-1": "79 139 162 281 290 885", "structure_Å": "F 5.49 7.77 3.50; Si 5.49 7.77 1.91; F 7.74 0.36 3.55; Si 7.67 0.40 1.95; F 1.83 2.59 3.50; Si 1.83 2.59 1.91; F 9.57 2.95 3.55; Si 9.50 2.99 1.95; F -2.24 7.41 3.55; Si -2.18 7.37 1.95; F 5.08 2.23 3.55; Si 5.15 2.19 1.95; F 6.91 4.82 3.55; Si 6.98 4.78 1.95; F 0.41 5.54 3.55; Si 0.35 5.58 1.95; F 2.24 8.13 3.55; Si 2.18 8.17 1.95; F 3.66 5.18 3.50; Si 3.66 5.18 1.91; F 3.25 -0.36 3.55; Si 3.32 -0.40 1.95; F 10.99 0.00 3.50; Si 10.99 0.00 1.91"}}, {"copies": 14, "per_nm²": 12.3, "each_further_copy_eV": {"rev-vdW-DF2": -0.52, "r²SCAN+rVV10": -0.76, "optB88-vdW": -0.36, "RPBE": 0.25, "range": "1.01 eV, 214% of their mean size (0.40 eV without RPBE)", "signs": "differ, but only by RPBE's"}, "mean_of_all_copies_eV": {"rev-vdW-DF2": -2.27, "r²SCAN+rVV10": -2.51, "optB88-vdW": -2.16, "RPBE": -1.71}, "in_rev-vdW-DF2": {"copies_by_their_bonds": {"Si to 3 W": 9, "Si to 4 W": 3, "Si to 2 W": 2}, "bonds_to_the_slab_Å": {"Si–W": "2.40 to 3.15"}, "to_the_nearest_other_copy_Å": "2.30 to 2.73", "contacts_of_bonding_length_between_copies": {"Si–Si": 19}, "mean_bader_charge_e": -0.11, "work_function_eV": 6.34, "largest_move_of_a_slab_atom_Å": 0.21, "the_last_copy_is_bonded": "Si to 3 W", "the_last_copy's_wavenumbers_cm-1": "117 180 207 232 319 813", "structure_Å": "F 1.89 2.26 3.52; Si 2.01 2.25 1.92; F 1.43 4.95 3.58; Si 1.34 4.89 1.99; F 4.48 10.04 3.49; Si 4.53 10.14 1.89; F -0.78 10.04 3.54; Si -0.50 9.97 1.96; F 6.77 4.94 3.51; Si 6.70 4.87 1.90; F 4.06 4.73 3.49; Si 4.30 3.75 2.22; F 0.36 7.43 3.56; Si 0.41 7.53 1.96; F 5.89 7.56 3.58; Si 5.84 7.49 1.98; F -2.43 7.63 3.52; Si -2.34 7.62 1.92; F 5.36 0.62 3.57; Si 5.40 1.73 2.38; F 3.05 7.63 3.50; Si 3.20 7.59 1.91; F 9.56 4.94 3.55; Si 9.72 4.79 1.97; F -3.70 10.52 3.49; Si -3.77 10.59 1.89; F 8.48 2.40 3.59; Si 7.78 2.37 2.13"}}, {"copies": 15, "per_nm²": 13.2, "each_further_copy_eV": {"rev-vdW-DF2": -0.17, "r²SCAN+rVV10": -0.37, "optB88-vdW": -0.09, "RPBE": 0.49, "range": "0.86 eV, 307% of their mean size (0.28 eV without RPBE)", "signs": "differ, but only by RPBE's"}, "mean_of_all_copies_eV": {"rev-vdW-DF2": -2.13, "r²SCAN+rVV10": -2.36, "optB88-vdW": -2.02, "RPBE": -1.56}, "in_rev-vdW-DF2": {"copies_by_their_bonds": {"Si to 4 W": 7, "Si to 3 W": 5, "Si to 2 W": 2, "no bond to the slab": 1}, "bonds_to_the_slab_Å": {"Si–W": "2.39 to 3.17"}, "to_the_nearest_other_copy_Å": "2.35 to 2.73", "contacts_of_bonding_length_between_copies": {"Si–Si": 20}, "mean_bader_charge_e": -0.09, "work_function_eV": 6.44, "largest_move_of_a_slab_atom_Å": 0.17, "the_last_copy_is_bonded": "Si to 3 W", "the_last_copy's_wavenumbers_cm-1": "182 189 219 270 369 771", "structure_Å": "F 2.62 7.56 3.47; Si 2.61 7.67 1.89; F -0.24 8.40 3.51; Si -0.40 9.47 2.30; F 1.08 5.39 3.48; Si 1.10 5.26 1.89; F -2.77 7.58 3.47; Si -2.53 7.46 1.89; F -1.67 5.04 3.59; Si -1.57 5.04 1.99; F 3.67 1.29 4.93; Si 3.66 1.30 3.32; F -3.29 10.26 3.55; Si -3.14 10.20 1.95; F 3.92 4.55 3.51; Si 4.07 3.48 2.30; F 4.92 10.49 3.48; Si 4.81 10.40 1.89; F -1.26 2.42 3.48; Si -1.14 2.53 1.90; F 5.40 7.88 3.57; Si 5.30 7.88 1.97; F 1.20 2.80 3.45; Si 1.93 2.28 2.08; F 6.96 2.66 3.55; Si 6.80 2.73 1.96; F 6.47 5.34 3.47; Si 6.25 5.44 1.89; F 2.46 10.15 3.45; Si 1.74 10.66 2.07"}}, {"copies": 16, "per_nm²": 14.1, "each_further_copy_eV": {"rev-vdW-DF2": 0.75, "r²SCAN+rVV10": 0.65, "optB88-vdW": 1.15, "RPBE": 1.81, "range": "1.16 eV, 106% of their mean size (0.50 eV without RPBE)", "signs": "agree"}, "mean_of_all_copies_eV": {"rev-vdW-DF2": -1.95, "r²SCAN+rVV10": -2.17, "optB88-vdW": -1.82, "RPBE": -1.35}, "in_rev-vdW-DF2": {"copies_by_their_bonds": {"Si to 3 W": 16}, "bonds_to_the_slab_Å": {"Si–W": "2.48 to 3.00"}, "to_the_nearest_other_copy_Å": "2.36 to 2.71", "contacts_of_bonding_length_between_copies": {"Si–Si": 31}, "mean_bader_charge_e": -0.11, "work_function_eV": 6.25, "largest_move_of_a_slab_atom_Å": 0.22, "the_last_copy's_wavenumbers_cm-1": "175 222 257 273 289 878", "structure_Å": "F 5.00 8.02 3.56; Si 5.12 8.09 1.96; F -0.42 8.09 3.53; Si -0.50 8.11 1.93; F 10.49 0.09 3.56; Si 10.49 0.83 2.13; F 2.29 0.32 3.55; Si 2.30 0.32 1.94; F 6.04 5.44 3.52; Si 5.98 5.48 1.92; F 7.80 0.29 3.52; Si 7.83 0.26 1.91; F 0.50 5.50 3.52; Si 0.53 5.48 1.91; F 1.58 3.03 3.56; Si 0.88 2.78 2.13; F 3.26 5.56 3.56; Si 3.23 5.42 1.97; F 5.06 0.29 3.53; Si 5.01 0.36 1.93; F 2.31 8.08 3.51; Si 2.27 8.11 1.91; F 9.22 3.20 3.80; Si 9.51 2.99 2.23; F 6.70 2.78 3.55; Si 6.76 2.89 1.96; F 4.13 2.85 3.55; Si 4.01 3.00 1.96; F 7.85 8.11 3.54; Si 7.66 8.17 1.96; F 8.77 5.70 3.55; Si 8.69 5.61 1.96"}}], "denser_layers": "With 17 copies PET-MAD's relaxations left no such layer: a copy rose out of contact with the slab (28 starts); a copy broke up (4 starts). DFT didn't try that count. Beyond 15 in the cell further copies bind over 3.5 eV more weakly than a lone one in rev-vdW-DF2, so those rows are forced packings. A real layer may saturate well before that.", "whether_the_methods_agree_on_further_copies": {"margin_eV": 0.05, "on_each_member's_sign": {"agree": 7, "disagree": 2}, "on_each_pair's_order": {"agree": 33, "disagree": 0, "too_close_to_tell": 3}}, "doubts": ["Some of these results are doubtful; see the notes after them."], "notes_on_the_results": {"doubts": ["The layer of 15 had the program's warning on its electronic state: density in vacuum."]}, "run_times": ["a search for a fragment's layers with the learned potential PET-MAD (102 atoms): 2,747 s on 16 vCPUs (Intel Xeon).", "anneals by molecular dynamics, and relaxations with a learned potential, and not DFT, 9 runs (66 to 96 atoms): 68 to 145 s each on one shared H100.", "relaxations with a learned potential, and not DFT, 9 runs (66 to 96 atoms): 1 to 2 s each on one shared H100.", "rev-vdW-DF2 relaxation of a slab in our DFT code, 34 runs (64 to 96 atoms): 78 to 998 s each on 16 vCPUs (AMD EPYC, Intel Xeon).", "rev-vdW-DF2 single point on a slab in our DFT code, with a search for lower electronic states, 11 runs (64 to 96 atoms): 35 to 1,157 s each on 16 vCPUs (AMD EPYC, Intel Xeon).", "r²SCAN+rVV10 single point on a slab in our DFT code, with a search for lower electronic states, 10 runs (64 to 96 atoms): 180 to 618 s each on 16 vCPUs (AMD EPYC, Intel Xeon).", "optB88-vdW single point on a slab in our DFT code, with a search for lower electronic states, 10 runs (64 to 96 atoms): 41 to 172 s each on 16 vCPUs (AMD EPYC, Intel Xeon).", "RPBE single point on a slab in our DFT code, with a search for lower electronic states, 10 runs (64 to 96 atoms): 36 to 120 s each on 16 vCPUs (AMD EPYC, Intel Xeon).", "rev-vdW-DF2 force constants of an adsorbate by finite differences in our DFT code, 9 runs (66 to 96 atoms): 252 to 392 s each on 16 vCPUs (AMD EPYC, Intel Xeon)."]}